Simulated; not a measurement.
{"formula": "C11H13NO", "space_group": "P2_1", "property": "refractive index and optical absorption", "method": {"name": "r²SCAN+rVV10 by independent particles, moved to HSE06's gap, without excitons, local fields, phonons or spin–orbit coupling", "program": "dft", "known_error": "In our tests on three crystals of molecules or rare-gas atoms the refractive index was 6 to 9% too high, partly because their relaxed cells are denser than the measured ones."}, "notes": ["Local fields, which are strong in a molecule or a molecular ion, would lower the index most along its bonds, and can halve the birefringence, though they hardly changed a carbonate's.", "The onsets rest on HSE06's gap, which is too narrow in such crystals, and leave out excitons, which lower a real edge and so take back much of that error, or reverse it. In our two tests, that gap lay 0.3 and 0.4 eV above the measured edge of absorption.", "Coordinates of k are in the reciprocal axes of the conventional cell.", "The remaining notes are on the crystal's structure and ground state.", "In a crystal of molecules, the gap in r²SCAN+rVV10 was typically 35 to 45% narrower than by G₀W₀ in our tests."], "structure": {"cell": {"a": 7.729, "b": 6.035, "c": 9.52, "beta": 93.42}, "sites": [["C", "2a", 0.0679, 0, 0.2102], ["C", "2a", 0.1203, 0.8694, 0.1014], ["C", "2a", 0.1338, 0.9507, 0.3456], ["C", "2a", 0.1856, 0.0144, 0.7266], ["C", "2a", 0.1954, 0.9393, 0.5791], ["C", "2a", 0.2373, 0.6926, 0.1267], ["C", "2a", 0.2471, 0.7697, 0.3741], ["C", "2a", 0.2838, 0.7639, 0.5236], ["C", "2a", 0.301, 0.6391, 0.2623], ["C", "2a", 0.3941, 0.399, 0.0262], ["C", "2a", 0.3985, 0.6022, 0.6021], ["H", "2a", 0.0232, 0.6339, 0.8105], ["H", "2a", 0.0128, 0.1658, 0.4851], ["H", "2a", 0.0512, 0.0399, 0.7529], ["H", "2a", 0.0708, 0.9013, -0.0055], ["H", "2a", 0.2448, 0.893, 0.7991], ["H", "2a", 0.2522, 0.1729, 0.7444], ["H", "2a", 0.3354, 0.2668, 0.0862], ["H", "2a", 0.3692, 0.4321, 0.5685], ["H", "2a", 0.3889, 0.5014, 0.2828], ["H", "2a", 0.3841, 0.6113, 0.7154], ["H", "2a", 0.4174, 0.3403, 0.9209], ["H", "2a", 0.4645, 0.1295, 0.4158], ["H", "2a", 0.5179, 0.4477, 0.0787], ["O", "2a", 0.2809, 0.5833, 0.0079], ["N", "2a", 0.1073, 0.0532, 0.4715]], "relaxed_in": "r²SCAN+rVV10", "starting_structure": "a measured one from the Crystallography Open Database"}, "values": {"refractive_index_at_long_wavelengths": 1.78, "electronic_permittivity": 3.17, "refractive_index_at_589_nm": 1.84, "refractive_index_at_589_nm_by_polarisation": {"along a": 1.68, "along b": 1.78, "perpendicular to the ab plane": 2.03}, "birefringence_at_long_wavelengths": 0.296, "birefringence_at_589_nm": 0.353, "abbe_number": 18, "onset_of_direct_absorption_at_1_per_μm_eV": 4.31, "onset_above_band_gap_eV": 0.12, "onset_of_direct_absorption_at_10_per_μm_eV": 4.32, "direct_absorption_at_589_nm_per_μm": 0, "efficiency_of_an_ideal_solar_cell_0.5_μm_thick_by_direct_absorption_percent": 0.0}, "ground_state": {"method": "r²SCAN+rVV10", "program": "dft", "energy_above_hull_meV_per_atom": 147, "magnetic_order": "none"}, "notes_on_the_results": {"notes": ["Every transition is moved up by 0.76 eV, which makes the least direct gap 4.31 eV, as in HSE06. The band gap in HSE06 is 4.19 eV, and without phonons nothing is absorbed between the two.", "The transition across r²SCAN+rVV10's least direct gap, at a point near k = (0.04, 0.23, 0.06), is weak: its Kane energy 2|p|²/m is 0.32 eV, as a mean over polarisations. The first transition at that point whose mean Kane energy is 1 eV or more lies 0.41 eV higher. But absorption is strong just above that gap, so the transition across the least direct gap doesn't describe the edge.", "Up to 11 eV, the mean ε₂, smoothed by 0.1 eV, has 5 peaks, of which the lowest in energy and the most prominent are 7.6 at 4.7 eV, 4.3 at 5.7 eV, 2.3 at 6.5 eV and 1.8 at 7.5 eV.", "The remaining notes are on the crystal's structure and ground state.", "Its volume ends 5% smaller than in the measured structure from which it began. The calculation leaves out thermal and zero-point expansion."]}, "run_times": {"this_property": ["HSE06 single point with band energies (52 atoms, 18 k-points, bands at 9 k-points): 40 s on 16 vCPUs (AMD EPYC).", "r²SCAN+rVV10 single point with independent-particle optics (52 atoms, 48 k-points, 183 bands, k·p interpolation between the k-points): 37 s on 16 vCPUs (Intel Xeon).", "r²SCAN+rVV10 single point with independent-particle optics (52 atoms, 48 k-points, 1 k-point for the optics, 75 empty bands): 47 s on 16 vCPUs (Intel Xeon).", "Together these used 33 vCPU-minutes."]}}